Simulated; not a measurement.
{"formula": "La3Rh4Ga2Si2", "space_group": "Immm", "property": "plasma frequency and Fermi velocity", "method": {"name": "r²SCAN", "program": "The DFT code and BoltzTraP2 26.3.1", "known_error": "In our tests on 28 metals, its plasma frequencies missed the measured ones by 13% in the median and were mostly too high, most of all in the magnets Fe and FeSn, at 1.7 and 2.6 times the measured."}, "notes": ["BoltzTraP2 interpolated the bands from 1149 irreducible k-points. The sums over the Fermi surface are at 300 K, without spin–orbit coupling. The plasma frequency is Drude's, unscreened. All electrons are taken to have one mean free path λ, which isn't calculated. Correlations that make electrons heavier are left out.", "These are the figures of the magnetic order that is given, and can change much with that order."], "caution": "The crystal's structure or ground state is in some doubt; see the notes after the results.", "structure": {"cell": {"a": 4.172, "b": 4.135, "c": 25.681}, "sites": [["La", "2a", 0, 0, 0], ["La", "4j", 0.5, 0, 0.3543], ["Rh", "4i", 0, 0, 0.2497], ["Rh", "4j", 0.5, 0, 0.1081], ["Ga", "4i", 0, 0, 0.4493], ["Si", "4j", 0.5, 0, 0.2025]], "relaxed_in": "r²SCAN", "starting_structure": "a calculated one, made by putting other elements into a structure from the Materials Project or the Crystallography Open Database and relaxing it with the learned potential PET-OMat"}, "values": {"plasma_frequency_eV": 3.34, "rms_fermi_velocity_1e5_m_per_s": 3.86, "resistivity_times_mean_free_path_1e-16_ohm_m2": 18.4, "lowest_plasma_frequency_eV": 2.58, "highest_plasma_frequency_eV": 3.75, "resistivity_times_mean_free_path_along_best_axis_1e-16_ohm_m2": 14.5, "resistivity_times_mean_free_path_along_worst_axis_1e-16_ohm_m2": 33.4, "spin_polarisation_of_current_percent": 4}, "ground_state": {"method": "r²SCAN", "program": "dft", "energy_above_hull_meV_per_atom": 5, "magnetic_order": "ferromagnetic", "kind_of_order_is_decided_in_this_method": false}, "notes_on_the_results": {"notes": ["The plasma frequency is 3.75 eV along b, 3.57 along a and 2.58 along c, with a root mean square of 3.34.", "The resistivity times λ is 14.5 × 10⁻¹⁶ Ω m² along b, 15.5 along a and 33.4 along c, with a harmonic mean of 18.4.", "The mean plasma frequency is 2.41 eV for the majority spin and 2.32 eV for the minority spin, which add in squares. In these sums the two spins have 0.25 and 0.32 states per eV and atom, with root-mean-square velocities of 4.20 and 3.58 × 10⁵ m/s. With one relaxation time, the current's spin polarisation is 4%, in favour of the majority spin.", "The remaining notes are on the crystal's structure and ground state.", "The magnetic order is undecided, since no order with opposed spins was tried. DFT often gives a metal weak moments that the real one lacks, so this one's may not be real."]}, "run_times": {"this_property": ["r²SCAN single point with band energies, 8 runs (11 atoms, 400 k-points, spin-polarised): from 27 s (bands at 75 k-points) to 73 s (bands at 575 k-points) on 16 vCPUs (AMD EPYC), summing to 6.8 min.", "BoltzTraP2, band interpolation and Boltzmann transport, 4 runs (11 atoms): from 7 s (17 bands, 75 irreducible k-points) to 12 s (18 bands, 1,149 irreducible k-points) on 4 vCPUs (AMD EPYC), summing to 34 s.", "Together these used 1.9 vCPU-hours."]}}